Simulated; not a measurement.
{"formula": "CeRh2Si2", "space_group": "I4/mmm", "property": "magnetic moments under pressure", "method": {"name": "r²SCAN, from cells of slightly less and more volume with the shape and atoms relaxed, at 0 K", "program": "dft", "known_error": "In our tests of r²SCAN on three strongly magnetic metals, the net moment's fall with pressure was within 12% of the measured one in two of them, but three times too small in YFe₂, and in 29 crystals whose d ln m/d ln V was 1 or more, another meta-GGA found no magnetic order in half, and typically differed by a factor of two in the rest."}, "notes": ["The remaining notes are on the crystal's structure and ground state.", "r²SCAN leaves the 4f electron of trivalent Ce at the Fermi level, which can make an insulator a metal. A partly filled 4f shell has several states in r²SCAN, and a calculation can end in one that is up to 0.1 eV per atom above the lowest.", "r²SCAN can give a metal moments that are too large, or that the real one lacks, and can choose the wrong order."], "caution": "The crystal's structure or ground state is in some doubt; see the notes after the results.", "values": {"log_moment_slope_with_log_volume": 2.28, "hydrostatic_bulk_modulus_GPa": 138}, "structure": {"cell": {"a": 4.091, "c": 10.087}, "sites": [["Ce", "2a", 0, 0, 0], ["Rh", "4d", 0, 0.5, 0.25], ["Si", "4e", 0, 0, 0.3758]], "relaxed_in": "r²SCAN", "starting_structure": "a calculated one from the Materials Project"}, "measured": ["The measured bulk modulus is 139 GPa, at room temperature, by x-ray diffraction under pressure, on a powder (Ohashi et al., Acta Physica Polonica B, 2003).", "A bulk modulus that is fitted to volumes under pressure depends on how fast the fit lets it rise with pressure, and can be off by several per cent. At room temperature it also tends to lie below its value at 0 K."], "ground_state": {"method": "r²SCAN", "program": "dft", "energy_above_hull_meV_per_atom": 0, "magnetic_order": "antiferromagnetic"}, "notes_on_the_results": {"notes": ["With 2% less and more volume (steps of 0.02 in ln V), and the shape and atoms relaxed, in the same magnetic order, the pressure changes by +2.92 and −2.61 GPa, which is a bulk modulus of 138 GPa. Each 1% of volume changes a by 0.29% and c by 0.42%.", "The integral of the spin density's size, which is 0.22 μB per atom, changes by −5.03% when squeezed and by +4.08% when stretched, so d ln m/d ln V is 2.28.", "The remaining notes are on the crystal's structure and ground state.", "Learned potentials relaxed some other structures of this formula and put them higher, and DFT didn't calculate them, so one may still be lower."]}, "run_times": {"this_property": ["r²SCAN relaxation in a fixed cell, 6 runs (10 atoms, 576 k-points, spin-polarised): from 66 s (1 step) to 5.5 min (3 steps) on 16 vCPUs (AMD EPYC), summing to 12 min."]}}